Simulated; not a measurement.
{"formula": "C6H4N10S2Zn", "space_group": "C2/c", "property": "band gap", "method": {"name": "HSE06, without phonons or spin–orbit coupling, but for the values that name the coupling", "program": "dft", "known_error": "In our tests on 150 semiconductors to which it gave 1 to 4 eV, HSE06 missed the measured gap by 0.3 eV on average, and was up to about 1 eV too narrow in ionic ones."}, "notes": ["HSE06's band edges were sought on its k-mesh, at points where the ground state's bands lie at or near their edges, and where its own levels pointed to a narrower gap. So a place that symmetry doesn't fix is usually taken from those bands, and is only rough.", "Coordinates of k are in the reciprocal axes of the conventional cell."], "structure": {"cell": {"a": 11.827, "b": 5.728, "c": 17.767, "beta": 106.96}, "sites": [["Zn", "4e", 0, 0.2337, 0.25], ["C", "8f", 0.0428, 0.0763, 0.6201], ["C", "8f", 0.1518, 0.5098, 0.8852], ["C", "8f", 0.2268, 0.2239, 0.8329], ["N", "8f", 0.0213, 0.0634, 0.1627], ["N", "8f", 0.126, 0.4579, 0.3094], ["N", "8f", 0.1735, 0.3625, 0.7758], ["N", "8f", 0.2158, 0.3089, 0.9027], ["N", "8f", 0.2403, 0.3061, 0.0274], ["H", "8f", 0.1265, 0.3807, 0.4269], ["H", "8f", 0.2255, 0.4346, 0.1711], ["S", "8f", 0.0701, 0.2688, 0.5619]], "relaxed_in": "r²SCAN+rVV10", "starting_structure": "a measured one from the Crystallography Open Database"}, "values": {"band_gap_eV": 2.4, "gap_type": "indirect", "valence_top_at": "near k = (0.02, 0.48, −0.02)", "conduction_bottom_at": "zone-boundary point k = (1, 0, 0)", "least_direct_gap_eV": 2.55, "least_direct_gap_at": "zone-boundary point k = (1, 0, 0)", "band_gap_with_spin_orbit_eV": 2.4}, "ground_state": {"method": "r²SCAN+rVV10", "program": "dft", "energy_above_hull_meV_per_atom": 388, "band_gap_eV": 1.51, "magnetic_order": "none"}, "notes_on_the_results": {"notes": ["Spin–orbit coupling doesn't change the gap in r²SCAN on this structure, and so is taken not to change HSE06's."]}, "run_times": {"this_property": ["HSE06 single point with band energies (46 atoms, 15 k-points, bands at 7 k-points): 54 s on 16 vCPUs (AMD EPYC).", "r²SCAN single point (46 atoms, 15 k-points): 19 s on 4 vCPUs (AMD EPYC).", "r²SCAN single point (46 atoms, 80 k-points): 17 s on 16 vCPUs (AMD EPYC).", "r²SCAN single point with band energies, 3 runs (46 atoms, 15 k-points): from 12 s (bands at 26 k-points) to 18 s (bands at 58 k-points) on 16 vCPUs (AMD EPYC), summing to 47 s.", "r²SCAN+SOC single point with band energies (46 atoms, 15 k-points, with a search for the band edges over many further k-points): 33 s on 16 vCPUs (AMD EPYC).", "Together these used 42 vCPU-minutes.", "Of these, the runs added for a study of the band edges with spin–orbit coupling (methods run: r²SCAN, r²SCAN+SOC) used 27 vCPU-minutes.", "A calculation may also rest on runs that weren't added for it."]}}